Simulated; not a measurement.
{"formula": "As2Te3", "space_group": "C2/m", "property": "a dopant's or impurity's charge states, levels and formation energy", "of": {"defect": "interstitial Ni"}, "series": ["Guests between the atoms in As2Te3 (C2/m)", "Ni between the atoms in different crystals"], "results": {"r²SCAN+rVV10": {"method": {"name": "r²SCAN+rVV10 supercell at one k-point, searched from several starting structures in PBEsol, corrected for its size, and set against HSE06's band edges, with the energies of the states that are stable or nearly so from a larger supercell of 100 atoms at four k-points", "program": "VASP 6.6.1 for the supercells and the alignment of the band edges, and our DFT code for the host's permittivities, gap in HSE06 and competing phases, with our own scripts for the search, the relaxations and the size correction", "known_error": "As it's run here, against 10 measured levels of interstitials (all in Si or Ge), this method was 0.08 eV off on average, or 7% of the gap (18% at worst), where guessing mid-gap is 27% off. Any that it didn't find in the gap (2) count as at its edge. That passed our mark. For impurities of all sorts it missed our pass mark in Ge, since it lacked over a fifth of the levels and it often mistook the change from one guest to another: 29 levels were 24% of the gap off on average, and mostly too high. The tests of the method as it's run here weren't blind: the calculation, and our rules for which values count, were refined after results on those cases had been seen, though nothing was fitted to them. Formation energies were checked only for 8 interstitial 3d metals in Si, and were 0.43 eV (16%) from measured ones on average, and mostly too low.", "formation_energies": "They are VASP's, all raised by 0.03 eV, which is our DFT code's difference from it on single points at a charge of 0, each with its own elements. That is because VASP's PAW files here are lighter."}, "values": {"host_band_gap_in_HSE06_eV": 0.76, "stable_charges": [2, 0], "further_charges_may_be_stable": true, "transition_levels": [{"charges": "+2/0", "above_valence_band_eV": 0.01, "below_conduction_band_eV": 0.75}], "formation_energy_with_fermi_level_at_valence_band_top_eV": {"+2": 1.02, "+1": 1.07, "0": 1.04}, "formation_energy_with_fermi_level_in_mid_gap_eV": 1.04, "growth_for_these_energies": {"favours_the_defect": "most", "chemical_potentials_from_elements_at_0_K_eV": {"Ni": -0.86}, "in_equilibrium_with": ["elemental Te", "solid NiAs₂ from the Materials Project"]}}, "bader_charges": {"method": "Bader's partition of r²SCAN+rVV10's density in our DFT code, on VASP's structures and spins, in units of e. They are usually much smaller than formal charges.", "by_the_cell's_charge": {"+2": {"guest": 0.1, "nearest_neighbours": [{"element": "As", "count": 3, "mean_charge": 0.1, "in_the_perfect_crystal": 0.13}, {"element": "Te", "count": 4, "mean_charge": -0.05, "in_the_perfect_crystal": -0.1}]}, "0": {"guest": 0.04, "nearest_neighbours": [{"element": "As", "count": 2, "mean_charge": 0.07, "in_the_perfect_crystal": 0.08}, {"element": "Te", "count": 3, "mean_charge": -0.09, "in_the_perfect_crystal": -0.07}]}}}, "second_code": {"method": "Our DFT code repeated the stable states in r²SCAN+rVV10 as single points on VASP's structures and spins, with its own PAW files and its own energies of the elements. It then searched each for a lower electronic state, with the spin free and the atoms held. The structures, the band edges, any change in a larger supercell and any hydrogen-like estimate are taken from the first calculation, so those aren't checked.", "levels_above_valence_band": {"(+2/0)": {"VASP_eV": 0.01, "dft_eV": 0.02, "difference_as_percent_of_the_gap": 1.6}}, "formation_energy_from_the_elements_in_mid_gap": {"VASP_eV": 0.15, "dft_eV": 0.18, "difference_as_percent": 17.4}, "search_by_charge": {"+2": "It found no state more than 0.05 eV lower.", "0": "It found no state more than 0.05 eV lower."}}}, "HSE06": {"method": {"name": "HSE06 supercell at one k-point, with the atoms relaxed from where r²SCAN+rVV10 left them after a search in PBEsol, and also from where the other hybrid did, and corrected for its size, with r²SCAN+rVV10's changes of energy in a larger supercell of 100 atoms at four k-points", "program": "Our DFT code, after the semilocal runs in VASP 6.6.1, with our own scripts for the search, the relaxations and the size correction", "known_error": "As it's run here, against 9 measured levels of interstitials (all in Si or Ge), this method was 0.13 eV off on average, or 12% of the gap (28% at worst), where guessing mid-gap is 26% off. Any that it didn't find in the gap (2) count as at its edge. That missed our pass mark, since it lacked over a fifth of the levels. It gave no value for 1 more. For impurities of all sorts it missed our pass mark in Ge, since it lacked over a fifth of the levels and it often mistook the change from one guest to another: 30 levels were 24% of the gap off on average, and mostly too high. The tests of the method as it's run here weren't blind: the calculation, and our rules for which values count, were refined after results on those cases had been seen, though nothing was fitted to them."}, "values": {"host_band_gap_eV": 0.73, "stable_charges": [1, 0], "further_charges_may_be_stable": true, "transition_levels": [{"charges": "+1/0", "above_valence_band_eV": 0.22, "below_conduction_band_eV": 0.52}], "capture_of_a_carrier": {"check_of_the_relaxation_energy": {"method": "r²SCAN+rVV10 in VASP, on its own structures, corrected for each cell's size", "in_the_first_supercell_at_one_k_point_eV": 0.15, "in_100_atoms_with_four_k_points_eV": 0.32}, "doubt": "In r²SCAN+rVV10 a larger supercell with four k-points makes the relaxation energy 113% higher. Neither cell's value is known to be right. This capture's own is the first cell's, so it and the distance, Huang–Rhys factor, barrier and emission that go with it can't be trusted. The zero-phonon line doesn't depend on it.", "charge_before": 1, "captures": "electron", "zero_phonon_line_eV": 0.52, "relaxation_energy_eV": 0.2, "mean_phonon_energy_meV": null, "huang_rhys_factor": null, "classical_barrier_to_nonradiative_capture_eV": null, "emission_peak_if_radiative_eV": null, "emission_width_at_300_K_eV": null}}}, "DD-RSH-CAM": {"method": {"name": "DD-RSH-CAM supercell at one k-point, with the atoms relaxed from where r²SCAN+rVV10 left them after a search in PBEsol, and also from where the other hybrid did, and corrected for its size, with r²SCAN+rVV10's changes of energy in a larger supercell of 100 atoms at four k-points", "program": "Our DFT code, after the semilocal runs in VASP 6.6.1, with our own scripts for the search, the relaxations and the size correction", "known_error": "As it's run here, against 9 measured levels of interstitials (all in Si or Ge), this method was 0.23 eV off on average, or 20% of the gap (54% at worst), and mostly too high, where guessing mid-gap is 26% off. Any that it didn't find in the gap (2) count as at its edge. That missed our pass mark, since it lacked over a fifth of the levels. It gave no value for 1 more. For impurities of all sorts it missed our pass mark in Ge, since it lacked over a fifth of the levels and it often mistook the change from one guest to another: 30 levels were 23% of the gap off on average, and mostly too high. The tests of the method as it's run here weren't blind: the calculation, and our rules for which values count, were refined after results on those cases had been seen, though nothing was fitted to them."}, "values": {"host_band_gap_eV": 0.6, "stable_charges": [2, 1, 0], "further_charges_may_be_stable": true, "transition_levels": [{"charges": "+2/+1", "above_valence_band_eV": 0.14, "below_conduction_band_eV": 0.47}, {"charges": "+1/0", "above_valence_band_eV": 0.34, "below_conduction_band_eV": 0.26, "doubt": "One of its states may have a widely spread carrier, so it is less sure"}]}}}, "formation_energy_from_the_elements_in_mid_gap": {"about": "The guest comes from its element at 0 K, and any atom that it replaces returns to its own, so no compound limits their chemical potentials. The Fermi level is in the middle of HSE06's gap, and each method has its own lowest charge there. The elements have r²SCAN's structures and magnetic orders in each method, but for weak moments and moves worth under 0.05 eV, and any change that r²SCAN found in a larger supercell is added in each. Unless it's noted otherwise, the r²SCAN and rev-vdW-DF2 values are VASP's, shifted by our DFT code's difference from it on single points in r²SCAN. The HSE06 value comes from the same code and supercells as its levels, with no dispersion forces. The rev-vdW-DF2 value comes from single points in VASP on r²SCAN's structures and spins, at each charge within 0.5 eV of the lowest in r²SCAN. HSE06's and rev-vdW-DF2's formation energies haven't been checked against measurements. HSE06's value rests on elemental Ni, and a hybrid is poorly suited to a magnetic metal.", "r²SCAN+rVV10": {"program": "VASP, shifted towards our DFT code", "charge": 0, "energy_eV": 0.18}, "HSE06": {"program": "our DFT code", "charge": 0, "energy_eV": 0.09, "by_charge_with_fermi_level_at_valence_band_top_eV": {"+1": -0.12, "0": 0.09}}, "rev-vdW-DF2": {"program": "VASP, shifted towards our DFT code", "charge": 0, "energy_eV": 0.13}, "agreement": {"on_the_sign": "too near zero to tell", "spread_eV": 0.09, "spread_as_percent_of_the_mean_size": 68}}, "explaining_quantities": {"about": "These are for the first supercell, and the charges that came out stable, except those whose energy is only an estimate. Each functional relaxes from the last one's structure, and stops once it's predicted to gain under 8 meV more (16 in r²SCAN, after its first step), so distances may be a few hundredths of an Å off its own minimum, or still the last one's. One k-point can split bonds that should be equal, by as much as 6% for a soft centre in a narrow gap, and so a splitting of that size doesn't show a real distortion. A guest's move off its site may be false too. Orbitals are Kohn–Sham ones at the supercell's one k-point, which misses the band edges, and count from that functional's own valence-band top with no correction for the cell's charge, so they aren't transition levels. The nearest atoms needn't all be bonded.", "host_band_edges_on_r²SCAN+rVV10's_structure_with_the_mean_potentials_aligned": {"r²SCAN+rVV10": {"valence_band_top_eV": 0.0, "conduction_band_bottom_eV": 0.52}, "HSE06": {"valence_band_top_eV": -0.15, "conduction_band_bottom_eV": 0.61}}, "host_static_permittivity_in_r²SCAN_principal_values": [21.2, 119.8, 139.8], "r²SCAN+rVV10": {"moments_and_shares": "within VASP's atomic spheres", "by_charge": {"+2": {"nearest_atoms_Å": {"As": [2.58], "Te": [2.54, 2.54, 2.61, 2.68]}, "largest_move_of_a_host_atom_Å": 0.45, "the_cell's_moment_μB": 0, "highest_filled_orbital": {"eV": -0.1, "percent_on_the_guest": 4}, "lowest_empty_orbital": {"eV": 0.27, "percent_on_the_guest": 28}}, "0": {"nearest_atoms_Å": {"As": [2.44], "Te": [2.53]}, "largest_move_of_a_host_atom_Å": 0.67, "the_cell's_moment_μB": 0, "highest_filled_orbital": {"eV": -0.03, "percent_on_the_guest": 19}, "lowest_empty_orbital": {"eV": 0.65, "percent_on_the_guest": 4}}}}, "HSE06": {"moments_and_shares": "Hirshfeld's and Voronoi's, in our DFT code", "by_charge": {"+1": {"nearest_atoms_Å": {"Te": [2.51, 2.55, 2.59]}, "largest_move_of_a_host_atom_Å": 0.6, "the_cell's_moment_μB": 1, "moment_on_the_guest_μB": 0.81, "highest_filled_orbital": {"eV": -0.15, "percent_on_the_guest": 2}, "lowest_empty_orbital": {"eV": 0.92, "percent_on_the_guest": 6}}, "0": {"nearest_atoms_Å": {"As": [2.42], "Te": [2.46, 2.5, 2.62]}, "largest_move_of_a_host_atom_Å": 0.73, "the_cell's_moment_μB": 0, "highest_filled_orbital": {"eV": -0.05, "percent_on_the_guest": 10}, "lowest_empty_orbital": {"eV": 0.95, "percent_on_the_guest": 2}}}}, "DD-RSH-CAM": {"moments_and_shares": "Hirshfeld's and Voronoi's, in our DFT code", "by_charge": {"+2": {"nearest_atoms_Å": {"As": [2.86, 2.87], "Te": [2.58, 2.58, 2.73, 2.97]}, "largest_move_of_a_host_atom_Å": 0.49, "the_cell's_moment_μB": 2, "moment_on_the_guest_μB": 1.73, "highest_filled_orbital": {"eV": -0.18, "percent_on_the_guest": 1}, "lowest_empty_orbital": {"eV": 0.71, "percent_on_the_guest": 1}}, "+1": {"nearest_atoms_Å": {"As": [2.61], "Te": [2.6, 2.66, 2.72]}, "largest_move_of_a_host_atom_Å": 0.79, "the_cell's_moment_μB": 1, "moment_on_the_guest_μB": 1.64, "highest_filled_orbital": {"eV": 0.03, "percent_on_the_guest": 7}, "lowest_empty_orbital": {"eV": 0.72, "percent_on_the_guest": 3}}, "0": {"nearest_atoms_Å": {"As": [2.58], "Te": [2.63, 2.64, 2.8]}, "largest_move_of_a_host_atom_Å": 0.98, "the_cell's_moment_μB": 0, "moment_on_the_guest_μB": 1.55, "highest_filled_orbital": {"eV": 0.39, "percent_on_the_guest": 7}, "lowest_empty_orbital": {"eV": 0.56, "percent_on_the_guest": 3}}}}}, "structure": {"host": {"relaxed_in": "r²SCAN+rVV10", "relaxed_by": "our DFT code", "cell": {"a": 14.613, "b": 4.022, "c": 9.989, "beta": 94.73}, "sites": [["As", "4i", 0.1175, 0, 0.4386], ["As", "4i", 0.2951, 0, 0.8586], ["Te", "4i", 0.1283, 0, 0.9679], ["Te", "4i", 0.2785, 0, 0.3361], ["Te", "4i", 0.4653, 0, 0.7121]], "starting_structure": "a measured one from the Crystallography Open Database"}, "defect_in_r²SCAN+rVV10": {"supercell_vectors_Å": [[-0.856, 0.0, 9.952], [7.307, -10.054, 0.024], [7.307, 10.054, 0.024]], "the_16_nearest_atoms_from_the_guest_by_charge_Å": {"+2": [["As", 0.56, 0.0, -2.3], ["Te", 1.18, 2.25, -0.03], ["Te", 1.19, -2.24, -0.02], ["As", -1.4, -2.04, 0.69], ["As", -1.41, 2.05, 0.68], ["Te", -2.49, 0.0, -0.79], ["Te", 0.45, 0.01, 2.64], ["As", 3.04, 0.0, 2.22], ["Te", -0.52, -1.97, -3.83], ["Te", -0.52, 1.97, -3.84], ["Te", 3.07, 0.0, -3.12], ["As", 0.34, 4.11, -2.11], ["As", 0.35, -4.12, -2.11], ["Te", -2.35, -4.05, -0.9], ["Te", -2.37, 4.06, -0.92], ["Te", -3.41, 0.0, 3.7]], "0": [["As", 0.69, 2.08, -0.58], ["As", 0.25, -2.24, -0.92], ["Te", 1.97, -0.35, 1.45], ["Te", -0.75, -0.28, -2.4], ["Te", -1.83, -0.24, 1.78], ["As", -2.94, 1.81, 0.45], ["As", -2.99, -2.33, 0.44], ["Te", 2.94, 1.74, -1.87], ["Te", 2.72, -2.3, -1.82], ["As", 1.9, -0.26, -3.68], ["Te", 1.85, 3.77, 1.37], ["Te", -0.64, 3.72, -2.34], ["As", 4.48, -0.28, 0.54], ["Te", -1.87, 3.74, 2.02], ["As", 2.67, 1.7, 3.43], ["Te", 0.16, 1.72, 4.44]]}}}, "notes": {"on all the methods": ["Charges from +4 to 0 were calculated, in a supercell of 50 atoms whose images lie 10.0 Å apart. There, at one mean-value k-point, away from Γ, VASP relaxed 119 defect structures with PBEsol, and then, with r²SCAN+rVV10, the best at each charge that the defect held. A relaxation stops, often at its first step in the second functional, once it is predicted to gain under 4 meV more in the first or 8 meV in the second (16 after its first step), and that gain is counted. One that runs out of steps may have up to 50 meV left. The size correction (after Kumagai and Oba) uses a static permittivity of 21 to 140 by axis. Of the structures in PBEsol, 48 began from random places, at charges of +3, +2, +1 and 0, and twelve of these came to no usable end. Where PBEsol left other forms near the best there, the lowest few were relaxed in r²SCAN+rVV10 too. Last, one in PBEsol began from the best structure of a nearby charge. That stage, with its finds carried to nearby charges, lowered the first supercell's own state by 0.38 eV at +3, 0.08 eV at +2, 0.24 eV at +1 and 0.05 eV at 0. Since the first supercell's size can decide between close structures, five more of them, at charges of +2 and +1, were relaxed in r²SCAN+rVV10 in a larger one too. So was one that came of relaxing a winner's structure at a nearby charge in the first supercell, at a charge of 0. For the charge +2 such a structure lies 0.16 eV (22% of HSE06's gap) below the earlier choice there, and 0.25 eV below it in the first supercell. It takes that one's place in both cells. A structure that was replaced didn't go on to the hybrids, in which it could be the lower.", "Only its likeliest places and some random ones were calculated, so a lower one may have been missed.", "A guest that takes a host atom's site, and leaves that atom between the others, can count as this defect too, but the search often misses such forms. The values aren't compared with those of the two as separate defects, which may cost less.", "Only the nearest neighbours are listed, so longer bonds may be left out.", "Every value leaves out spin–orbit coupling, which in r²SCAN+rVV10 narrows the host's gap by 0.14 eV (26%).", "The host was relaxed with its symmetry kept. On a coarser k-mesh that both codes took, VASP's gap with the supercell's PAW files differs from our DFT code's in HSE06 by −0.042 eV (−5.5%), and in DD-RSH-CAM by −0.019 eV (−3.1%). The conduction-band bottom is set by our DFT code's gap, so depths below it from VASP's cells would change by as much against VASP's own.", "DD-RSH-CAM's share of exact exchange comes from the electronic permittivity in r²SCAN, and wasn't made self-consistent. Fitted to the screening in the random-phase approximation on r²SCAN's bands, its inverse range is 1.20 Å⁻¹.", "The search can still miss a lower structure. In 91 settled defects of a random sample, twelve further random starting structures at each charge that they held lowered the least energy at some Fermi level by over 0.1 eV in 11, in r²SCAN's first supercell. The median of those falls was 0.4 eV (17% of the gap), and the largest 1.9 eV. Counting unstable charges too, 27 of 424 states fell by over 0.1 eV. This record's values include no such further random structures.", "At a charge of +3, +2, +1 and 0, the stage with random starts replaced the search's earlier state, for a gain of under 0.5 eV. That earlier state may not have gone on to any larger supercell or hybrid, where it could be the lower. ", "To scale any error here, 0.1 eV is 13% of this crystal's gap in HSE06. The tests and other runs of ours that the methods' notes cite mostly used earlier builds of the programs."], "on r²SCAN+rVV10": ["Aligned by the mean electrostatic potential, HSE06's valence-band top lies 0.15 eV below r²SCAN+rVV10's, and its conduction-band bottom 0.09 eV above r²SCAN+rVV10's, whose gap is 0.52 eV with the supercell's settings. Unless it is said below, a deep level stays put while those edges move, so its depth changes by that edge's shift.", "With r²SCAN+rVV10, VASP also relaxed the states that are stable or nearly so in a larger supercell, of 100 atoms whose images lie 14.6 Å apart, and corrected them likewise. That changed their energies by +0.22 eV at +3, +0.37 eV at +2, +0.25 eV at +1 and 0.00 eV at 0. In that cell they and the perfect crystal were last relaxed with four k-points in place of one, which by itself changed their energies by up to 0.04 eV, except that a state with a trapped or a widely spread carrier kept one, and takes that change from a state without it. The results include those changes, while the structures are the first cell's. Any other charge takes the change of the nearest one that was repeated, or of that one's earlier structure where the larger cell chose another. Counting from the valence-band top, and with the structures that the larger cell chose, the first cell alone gave (+2/+1) at 0.18 eV; (+1/0) at 0.21 eV. A still larger cell might move (+2/0) by up to as much again, either way.", "The level (+2/0) takes more than one electron at once, but there the charge +1 lies 0.04 eV higher, so near that a negative U isn't shown.", "From its element at 0 K, whatever else that would form, it costs 0.86 eV less.", "At a charge of +4 and 0 at least one starting structure didn't settle, or moved atoms too far out for this cell, and is left out. Where Ni has a partly filled d or f shell, its levels are less sure, since r²SCAN misplaces such a shell. No run was made at a negative charge, since the search stops where PBEsol shows no level of the defect's own for more electrons, so such a state isn't ruled out. That near the valence-band top, and at so high a charge, (+2/0) may not lie in the gap at all, given the error of the correction for the cell's size. No sure result came of the search for a distortion that traps an electron at a charge of +2, so a lower state at a charge of +1 may have been missed.", "These further numbers aren't settled. A state at a charge of +3 isn't counted, since a carrier is too loosely held for this method to be trusted on its energy. If it is counted, then by r²SCAN+rVV10's own states, at +4, +3, +2, +1 and 0, (+3/0) lies 0.04 eV above the valence-band top. A carrier in a wide orbital is counted from its band edge there, and moves with it from r²SCAN to HSE06. The energy of so spread a hole depends on the cell. At its one k-point, the perfect crystal's highest filled level lies 0.14 eV below the valence-band top.", "The level (+2/0) lies inside r²SCAN's own valence band, and would leave the gap if it moved with that edge to HSE06's.", "The chemical potentials rest on energies at 0 K in r²SCAN+rVV10, by our DFT code, of the elements, the host and any competing phases, each relaxed within its symmetry and searched for lower magnetic states in small cells. Those phases were picked from lists of known and predicted crystals by earlier calculations and learned potentials' estimates, so one may have been missed. Unmeasured cells that seem to be only the host with a little of the guest weren't counted."], "on HSE06": ["Our DFT code then relaxed the perfect cell and six of the defect's structures in HSE06, on the same lattice but without dispersion forces. The perfect cell's atoms moved by up to 0.03 Å, which gained 0.08 eV, and the defect's structures were given the same moves beforehand. The valence-band top and the gap of 0.73 eV are HSE06's by our DFT code for the crystal's own cell, whose atoms were relaxed likewise, but on a k-mesh and with its symmetry kept. That narrowed the gap by 0.03 eV.", "At each structure's end our DFT code searched for a lower electronic state, with the net spin free. The atoms were held in that search, so it can miss a state that is lower only once they have moved. For the states that count it found none more than 0.03 eV lower.", "At a charge of +2 the defect was also relaxed from the structure and spin that it has in DD-RSH-CAM, which gave no clearly lower state that it holds tightly. At a charge of +1 the defect was also relaxed from the structure and spin that it has in DD-RSH-CAM, which gave no clearly lower state that it holds tightly.", "With r²SCAN+rVV10, VASP also relaxed the states that are stable or nearly so in a larger supercell, of 100 atoms whose images lie 14.6 Å apart, and corrected them likewise. That changed their energies by +0.22 eV at +3, +0.37 eV at +2, +0.25 eV at +1 and 0.00 eV at 0. In that cell they and the perfect crystal were last relaxed with four k-points in place of one, which by itself changed their energies by up to 0.04 eV, except that a state with a trapped or a widely spread carrier kept one, and takes that change from a state without it. HSE06 wasn't run in that cell, and its energies at those charges are given the same changes. A still larger cell might move a level by up to as much again, either way. Any other charge takes the change of the nearest one that was repeated, or of that one's earlier structure where the larger cell chose another.", "As the Fermi level rises through the gap, the defect's charge goes from +1 to 0. (+1/0) lies 0.22 eV above the valence-band top and 0.52 eV below the conduction-band bottom. No negative state was found to be stable in the gap.", "Counting from the valence-band top, the study from r²SCAN+rVV10's energies, in HSE06's gap of 0.76 eV on r²SCAN's structure, has (+2/0) at 0.01 eV.", "At a charge of +2 it can rearrange, but the best such structure that was found misses being stable by 0.14 eV where it comes nearest: it has 3 As at 2.36 to 2.60 Å and 4 Te at 2.52 to 2.66 Å.", "In HSE06 some of the charge is in a band at a charge of +3, so that state is left out.", "The defect's own relaxation in HSE06 gained 0.05 eV at +2, 0.09 eV at +1 and 0.06 eV at 0.", "At a charge of +1 the defect can capture an electron from the conduction-band bottom, which frees 0.52 eV. The atoms then rearrange, by 29.7 amu^½ Å in mass-weighted distance, and give 0.20 eV to phonons. Of that relaxation, 0.04 eV is the correction for the cell's size, mostly for the ions' polarisation beyond it. The motion and its forces are only those within the cell. An atom moves by 1.5 Å or more, even to the nearest copy of the final structure. Any error in HSE06's gap passes into these energies. So this capture's relaxation may include a step from one well to another, which one pair of parabolas doesn't describe, and no phonon energy, Huang–Rhys factor, barrier or width is given. This isn't the light of a transition within Ni's own d or f shells, which wasn't calculated. This hybrid's light, as it's calculated here, wasn't checked against measurement. In r²SCAN+rVV10 a larger supercell with four k-points makes the relaxation energy 113% higher. Neither cell's value is known to be right. This capture's own is the first cell's, so it and the distance, Huang–Rhys factor, barrier and emission that go with it can't be trusted. The zero-phonon line doesn't depend on it.", "At a charge of +4 and 0 at least one starting structure didn't settle, or moved atoms too far out for this cell, and is left out. Where Ni has a partly filled d or f shell, its levels are less sure, since its starting structures and spins come from semilocal functionals, and a hybrid too can misplace such a shell. No run was made at a negative charge, since the search stops where PBEsol shows no level of the defect's own for more electrons, so such a state isn't ruled out. No sure result came of the search for a distortion that traps an electron at a charge of +2, so a lower state at a charge of +1 may have been missed.", "These further numbers aren't settled. A state at a charge of +3 isn't counted, since some of the charge is in a band. If it is counted, then by HSE06's own states, at +3, +2, +1 and 0, (+3/+1) lies 0.17 eV above the valence-band top. The energy of so spread a hole depends on the cell. At its one k-point, the perfect crystal's highest filled level lies 0.17 eV below the valence-band top, and the hole gains up to 0.09 eV by exchange with itself."], "on DD-RSH-CAM": ["Our DFT code then relaxed the perfect cell and seven of the defect's structures in DD-RSH-CAM, on the same lattice but without dispersion forces. The perfect cell's atoms moved by up to 0.02 Å, which gained 0.01 eV, and the defect's structures were given the same moves beforehand. The valence-band top and the gap of 0.60 eV are DD-RSH-CAM's by our DFT code for the crystal's own cell, whose atoms were relaxed likewise, but on a k-mesh and with its symmetry kept. That hardly changed the gap. DD-RSH-CAM's share of exact exchange falls from 100% at short range to 3% at long range, which is the inverse of the crystal's electronic permittivity, and is half way between at 0.4 Å.", "A carrier is widely spread in the hybrid. Such an electron's level is less sure, and for interstitial 3d metals in Si has come out too shallow.", "At each structure's end our DFT code searched for a lower electronic state, with the net spin free. The atoms were held in that search, so it can miss a state that is lower only once they have moved. At a charge of +2 the state that counts is that search's, with two unpaired electrons, and lies 1.58 eV below the state with no net spin from which the search began, which is part of its gain on relaxing. At a charge of 0 the state that counts is that search's, with opposed moments and no net spin, and lies 1.15 eV below the state with no net spin from which the search began, which is part of its gain on relaxing.", "At a charge of +2 the defect was also relaxed from the structure and spin that it has in HSE06, which gave the state that counts, whose gain on relaxing is from there. At a charge of +1 the defect was also relaxed from the structure and spin that it has in HSE06, which gave no clearly lower state that it holds tightly. At a charge of 0 the defect was also relaxed from the structure and spin that it has in HSE06, which gave no clearly lower state that it holds tightly.", "With r²SCAN+rVV10, VASP also relaxed the states that are stable or nearly so in a larger supercell, of 100 atoms whose images lie 14.6 Å apart, and corrected them likewise. That changed their energies by +0.22 eV at +3, +0.37 eV at +2, +0.25 eV at +1 and 0.00 eV at 0. In that cell they and the perfect crystal were last relaxed with four k-points in place of one, which by itself changed their energies by up to 0.04 eV, except that a state with a trapped or a widely spread carrier kept one, and takes that change from a state without it. DD-RSH-CAM wasn't run in that cell, and its energies at those charges are given the same changes. A still larger cell might move a level by up to as much again, either way. Any other charge takes the change of the nearest one that was repeated, or of that one's earlier structure where the larger cell chose another.", "As the Fermi level rises through the gap, the defect's charge goes from +2 to +1, then 0. (+2/+1) lies 0.14 eV above the valence-band top and 0.47 eV below the conduction-band bottom. (+1/0) lies 0.34 eV above the valence-band top and 0.26 eV below the conduction-band bottom. No negative state was found to be stable in the gap.", "Counting from the valence-band top, the study from r²SCAN+rVV10's energies, in HSE06's gap of 0.8 eV, has (+2/0) at 0.01 eV. That puts (+2/0) 0.75 eV below HSE06's conduction-band bottom.", "At a charge of +1, with one unpaired electron and 69% of the atoms' spin on one Ni, it has 2 As at 2.40 to 2.61 Å and 3 Te at 2.60 to 2.72 Å, and one As atom has moved 0.8 Å away from it.", "In DD-RSH-CAM some of the charge is in a band at a charge of +3, so that state is left out.", "The defect's own relaxation in DD-RSH-CAM gained 1.72 eV at +2, 0.64 eV at +1 and 1.26 eV at 0. At a charge of 0 a carrier has a wide orbital, which in so small a cell gains up to 0.06 eV too much by exchange with itself, so it may be bound that much less.", "The following capture's numbers are only for information, and aren't settled, since a carrier has a wide orbital, which so small a cell confines. At a charge of 0 the defect can capture a hole from the valence-band top, which frees 0.34 eV. The atoms then rearrange, by 31.3 amu^½ Å in mass-weighted distance, and give 0.17 eV to phonons, so the emission peaks at 0.17 eV. Of that relaxation, 0.04 eV is the correction for the cell's size, mostly for the ions' polarisation beyond it. The motion and its forces are only those within the cell. An atom moves by 1.5 Å or more, even to the nearest copy of the final structure. Any error in DD-RSH-CAM's gap passes into these energies. So this capture's relaxation may include a step from one well to another, which one pair of parabolas doesn't describe, and no phonon energy, Huang–Rhys factor, barrier or width is given.", "At a charge of +4 and 0 at least one starting structure didn't settle, or moved atoms too far out for this cell, and is left out. Where Ni has a partly filled d or f shell, its levels are less sure, since its starting structures and spins come from semilocal functionals, and a hybrid too can misplace such a shell. No run was made at a negative charge, since the search stops where PBEsol shows no level of the defect's own for more electrons, so such a state isn't ruled out. That near the valence-band top, and at so high a charge, (+2/+1) may not lie in the gap at all, given the error of the correction for the cell's size. No sure result came of the search for a distortion that traps an electron at a charge of +2, so a lower state at a charge of +1 may have been missed.", "These further numbers aren't settled. A state at a charge of +3 isn't counted, since some of the charge is in a band. If it is counted, then by DD-RSH-CAM's own states, at +3, +2, +1 and 0, (+3/0) lies 0.22 eV below the conduction-band bottom. The energy of so spread an electron depends on the cell. At its one k-point, the perfect crystal's lowest empty level lies 0.14 eV above the conduction-band bottom, and the electron gains up to 0.06 eV by exchange with itself. The energy of so spread a hole depends on the cell. At its one k-point, the perfect crystal's highest filled level lies 0.16 eV below the valence-band top, and the hole gains up to 0.06 eV by exchange with itself.", "The charge +1 is stable by only 0.10 eV, which is within this method's error, so it may not be stable at all."]}, "run_times": ["HSE06 single point, with a search for lower states, in our DFT code, 2 runs (50 to 51 atoms): 117 to 322 s each on 8 vCPUs (AMD EPYC).", "HSE06 relaxation, with a search for lower states, in our DFT code, 8 runs (50 to 51 atoms): 305 to 2,416 s each on 8 vCPUs (AMD EPYC, Intel Xeon).", "HSE06 band edges of the host in our DFT code, 2 runs (10 atoms): 65 to 84 s each on 16 vCPUs (Intel Xeon).", "HSE06 relaxation of the host's own cell in our DFT code (10 atoms): 131 s on 8 vCPUs (Intel Xeon).", "DD-RSH-CAM single point, with a search for lower states, in our DFT code, 2 runs (50 to 51 atoms): 480 to 2,297 s each on 8 vCPUs (AMD EPYC, Intel Xeon).", "DD-RSH-CAM relaxation, with a search for lower states, in our DFT code, 10 runs (50 to 51 atoms): 340 to 28,752 s each on 8 vCPUs (AMD EPYC, Intel Xeon).", "DD-RSH-CAM band edges of the host in our DFT code, 2 runs (10 atoms): 95 to 161 s each on 16 vCPUs (Intel Xeon).", "DD-RSH-CAM relaxation of the host's own cell in our DFT code (10 atoms): 118 s on 8 vCPUs (Intel Xeon).", "HSE06 single point of a reference in our DFT code (1 atoms): 94 s on 8 vCPUs (AMD EPYC).", "r²SCAN+rVV10 single point, with a search for lower states, in our DFT code, 3 runs (50 to 51 atoms): 128 to 146 s each on 8 vCPUs (Intel Xeon).", "r²SCAN+rVV10 single point of a reference in our DFT code (1 atoms): 5 s on 8 vCPUs (AMD EPYC)."]}